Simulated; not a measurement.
{"formula": "BiRhO3", "space_group": "Pnma", "property": "surface energy and band edges", "of": {"face": "(1 0 0)", "termination": "2 O, with Bi at 0.72 Å beneath it as cut"}, "method": {"name": "r²SCAN on a slab, with HSE06 for the band edges that are marked so", "program": "dft", "known_error": "In our tests on ten faces, ionisation energies were on average 0.4 eV off in HSE06 and 0.8 in r²SCAN, and up to 1.1 and 1.7 too low (MgO), and seven faces' affinities 0.3 and 0.4 eV off on average, and up to 0.9 and 1.2; the surface energy is untested."}, "notes": ["The slab is bare and stoichiometric. A learned potential (PET-OMat) chose its cut and starting positions, from which r²SCAN relaxed it, with its middle held. A reconstruction may have been missed.", "The remaining notes are on the crystal's structure and ground state.", "A real form can lie above another if it is made at high pressure or temperature. DFT can also misrank two forms, as r²SCAN puts rutile above anatase, and hcp Co above bcc."], "caution": "The crystal's structure or ground state is in some doubt; see the notes after the results.", "structure": {"cell": {"a": 5.853, "b": 7.756, "c": 5.361}, "sites": [["Bi", "4c", 0.0632, 0.25, 0.4846], ["Rh", "4a", 0, 0, 0], ["O", "4c", 0.4589, 0.25, 0.618], ["O", "8d", 0.1865, 0.5428, 0.6723]], "relaxed_in": "r²SCAN", "starting_structure": "a calculated one from the Materials Project", "slab": {"atoms": 60, "thickness_A": 17.6, "surface_cell": {"a": 5.36, "b": 7.76, "gamma": 90.0}}}, "values": {"surface_energy_J_per_m2": 1.04, "ionisation_energy_eV": 5.1, "electron_affinity_eV": 4.46, "ionisation_energy_hse06_eV": 5.65, "electron_affinity_hse06_eV": 3.93, "gap_at_face_eV": 0.64, "tensile_surface_stress_averaged_over_directions_N_per_m": 1.5, "outer_atoms_move_out_from_slab_middle_A": {"O": -0.14}}, "ground_state": {"method": "r²SCAN", "program": "dft", "energy_above_hull_meV_per_atom": 26, "magnetic_order": "none"}, "notes_on_the_results": {"notes": ["The band edges in HSE06 rest on its gap for the crystal, of 1.71 eV. In our tests on eight semiconductors of Ru or Ir, HSE06's gaps were 0.3 eV wider than measured on average, and r²SCAN's were the nearer in six.", "The cut breaks 9.6 Rh–O (2.08 Å) and 4.8 Bi–O (2.42 Å) bonds per nm², besides 9.6 Bi–O (2.74 Å) contacts, for the two new faces together.", "The values leave out spin–orbit coupling, which takes the crystal's gap from 0.64 to 0.61 eV, and can move both band edges.", "The remaining notes are on the crystal's structure and ground state.", "Another structure of this formula, one built by analogy with a form of CaRhO₃, in space group Cmcm, lies 25 meV per atom below the crystal.", "In our tests on compounds of Rh, Ir, Pd, Pt or Au with oxygen or a halogen, so narrow a gap in r²SCAN was typically 45 to 65% narrower than HSE06's, which may itself be too wide."]}, "run_times": {"this_property": ["The learned potential PET-OMat, first guess at the structure, which DFT may not use (20 atoms): 10 s on 4 vCPUs (AMD EPYC).", "The learned potential PET-OMat, screening and relaxations of candidate slabs, 4 runs: from 79 s (at most 128 atoms, 1 face) to 7.4 min (at most 128 atoms, 12 faces) on 16 vCPUs, summing to 15 min.", "r²SCAN relaxation in a fixed cell, 6 runs (cell with vacuum): from 26 s (40 atoms, 15 k-points, 8 steps) to 2.1 min (100 atoms, 12 k-points, 8 steps) on 16 vCPUs, summing to 6.6 min.", "r²SCAN single point, 10 runs: from 16 s (60 atoms, 6 k-points, cell with vacuum) to 2.4 min (60 atoms, 110 k-points, cell with vacuum) on 16 vCPUs, summing to 9.7 min.", "r²SCAN single point, 5 runs: from 14 s (20 atoms, 120 k-points) to 43 s (40 atoms, 9 k-points, cell with vacuum) on 4 vCPUs (Intel Xeon), summing to 2.4 min.", "r²SCAN single point with band energies, 3 runs (cell with vacuum): from 64 s (60 atoms, 24 k-points, bands at 22 k-points) to 3.2 min (100 atoms, 15 k-points, bands at 18 k-points) on 16 vCPUs, summing to 5.6 min.", "r²SCAN single point with band energies, 2 runs (20 atoms, bands at 1 k-point): 13 s (64 k-points) and 13 s (90 k-points) on 4 vCPUs (Intel Xeon).", "HSE06 single point with band energies (20 atoms, 64 k-points, bands at 4 k-points): 62 s on 16 vCPUs (AMD EPYC).", "HSE06 single point, 3 runs (cell with vacuum): from 46 s to 3.6 min (both of those: 40 atoms, 9 k-points) on 16 vCPUs, summing to 7.9 min.", "Together these used 12 vCPU-hours.", "These runs were for 4 cuts of its faces together."]}}